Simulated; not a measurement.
{"formula": "Rb3Ba2NpS6", "space_group": "C2/m", "property": "magnetic ordering temperature, exchange couplings and magnons", "method": {"name": "r²SCAN+rVV10 fit to collinear orders' energies, with a classical Monte Carlo", "program": "The DFT code and UppASD 6.0.2", "known_error": "Our tests had too few crystals with such spins to give its error."}, "notes": ["These values belong to the calculated collinear order, which may well not be the real one, and another order would have others.", "The couplings are from the energies of collinear orders, with the relaxed crystal held. 10 runs were made, in cells of up to 24 atoms. The k-meshes have 30 to 32 points.", "The Curie–Weiss temperature is much rougher than an ordering temperature, and can have the wrong sign where couplings compete.", "With the same couplings, quantum spins S would have mean-field and Curie–Weiss temperatures (S + 1)/S times as large as these classical ones.", "The remaining notes are on the crystal's structure and ground state.", "A partly filled 5f shell has several states in r²SCAN, and a calculation can end in one that is up to 0.1 eV per atom above the lowest, with another gap and another ranking of the magnetic orders.", "The ground state's moments on neptunium are the spins alone, without the orbital moments that spin–orbit coupling brings. The real moments on neptunium, and their order, may be quite different, or they may vanish.", "r²SCAN puts the filled 5f levels of neptunium too high and the empty ones too low, so the real gap may be much wider than r²SCAN's.", "r²SCAN+rVV10 can choose the wrong magnetic order, or give one to a crystal that really has none."], "caution": "Some of these results are doubtful; see the notes after them.", "values": {"neel_temperature_K": null}, "structure": {"cell": {"a": 7.627, "b": 13.172, "c": 7.959, "beta": 108.77}, "sites": [["Rb", "2a", 0, 0, 0], ["Rb", "4g", 0, 0.3272, 0], ["Ba", "4h", 0, 0.1665, 0.5], ["Np", "2d", 0, 0.5, 0.5], ["S", "4i", 0.2851, 0, 0.7025], ["S", "8j", 0.2115, 0.3565, 0.7032]], "relaxed_in": "r²SCAN+rVV10", "starting_structure": "a calculated one from the Alexandria database"}, "ground_state": {"method": "r²SCAN+rVV10", "program": "dft", "energy_above_hull_meV_per_atom": 17, "magnetic_order": "antiferromagnetic", "kind_of_order_is_decided_in_this_method": false}, "notes_on_the_results": {"notes": ["Because of the f moments of Np, none of the figures below is given as a value.", "They are fitted to E = −Σ J e·e over pairs of unit vectors, so a positive J favours parallel spins. There are 4 couplings, out to 9.1 Å, which take in those of longer bonds. Of the couplings, 1 is too small to tell from none, and taken as none. The fit misses the energies by 0.02 meV per spin, where those energies span 0.74 meV per spin. The spins are Np 2.0 μB, by the orders' net moments. Spin–orbit coupling is left out, and the functional describes the f moments of Np badly, so what follows may be far from the truth.", "The chief couplings in meV, each with the first atom's number of such neighbours and how their spins lie: Np–Np −0.17 (4 at 7.61 Å, opposed), −0.11 (2 at 7.63 Å, parallel), −0.02 (2 at 9.08 Å, parallel).", "All of one atom's couplings add up to: Np +0.43 meV. In such a sum each counts as positive where it favours this order. In the model, parallel spins lie 0.70 meV per spin above this order, with the structure held.", "Cooled in UppASD, the model ends in a spiral or canted state, 0.05 meV per spin below this order. That gain is 18.8% of the cooled state's energy. In that state the Np–Np pairs at 7.61 Å that are opposed in this order have a mean cosine of −0.78, and the Np–Np pairs at 7.63 Å that are parallel in this order have a mean cosine of +0.22.", "In a classical Monte Carlo (UppASD) the cooled state orders at 0.89 K, against 2.1 K in mean field. That state isn't the collinear order that was calculated. The Curie–Weiss temperature is −3.7 K for these classical spins.", "The remaining notes are on the crystal's structure and ground state.", "The magnetic order is undecided, since the lowest states are too close to rank with confidence. The spins lie 7.6 Å or more apart and hardly couple, so they would be paramagnetic at all but the lowest temperatures.", "The gap depends on the order: in r²SCAN+rVV10 and on the same k-points, another state, with a net moment of 2.0 μB per formula unit, has a gap that is 0.07 eV narrower."]}, "run_times": {"this_property": ["r²SCAN+rVV10 single point, 10 runs (24 atoms, spin-polarised): from 45 s (30 k-points) to 2.4 min (32 k-points) on 16 vCPUs, summing to 12 min.", "UppASD, classical Heisenberg Monte Carlo temperature scan with the model's ground state (2 spins and 8 couplings per cell, supercells of some thousands of spins): 26 s on 16 vCPUs (AMD EPYC).", "Together these used 3.3 vCPU-hours."]}}